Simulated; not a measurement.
{"formula": "Zr4TiNi", "space_group": "P4/mcc", "property": "orbital make-up of the electronic states", "method": {"name": "r²SCAN, with Löwdin's projections of the states", "program": "our DFT code", "known_error": "In our tests on 61 crystals, our DFT code and VASP agreed within 0.05 eV on a centre and 1 point on a share nine times in ten, but another choice of orbitals often changes a share by 10 to 60% of itself, and typically moves a centre by 0.1 eV, or by 0.3 for an early metal's d and 0.7 for a metal's p."}, "notes": ["Our DFT code projects the states on free atoms' orbitals, made orthogonal by Löwdin's method, and our own script averages over energy, so counts and shares are approximate.", "A shell's centre is the mean energy of the middle 80% of its filled states, over all its element's atoms, and its marks are the means around their 10% and 90% points. Its count includes its share of the bonds, so a formally empty shell has one too.", "Energies are from the Fermi level, and states are counted down to −12 eV, or −17 for Zr 4d and Ti 3d. A shell may have gaps between its marks, so its centre is a mean and needn't be a level. Weight in a distant band can pull a mark far out, and the centre too.", "Densities of states are of both spins, and are converged to about 5%, except beside narrow peaks and in dips. Those at the Fermi level are averaged over about 0.1 eV, so beside a steep edge they take in its tail.", "The rest of the states lies in shells that aren't named, such as most elements' outer s, or in no orbital, as between the atoms. Most metals' empty p shells aren't projected on, so their neighbours' counts and shares take in part of that weight."], "caution": "The crystal's structure or ground state is in some doubt; see the notes after the results.", "values": {"filled_shells": {"Zr 4d": {"electrons_per_atom": 3.1, "centre_eV": -1.44, "lower_mark_eV": -3.2, "upper_mark_eV": -0.2}, "Ti 3d": {"electrons_per_atom": 3.0, "centre_eV": -1.06, "lower_mark_eV": -2.3, "upper_mark_eV": -0.3}, "Ni 3d": {"electrons_per_atom": 8.8, "centre_eV": -2.58, "lower_mark_eV": -3.3, "upper_mark_eV": -1.4}}, "states_at_the_fermi_level_per_eV_per_atom": 1.38, "mean_states_per_eV_per_atom_in_ranges_from_the_fermi_level": {"−1.5 to 0 eV": 1.25, "−0.3 to 0 eV": 1.25, "0 to 0.3 eV": 1.43, "0 to 1.5 eV": 1.14}, "shares_at_the_fermi_level_percent": {"Zr 4d": 67, "Ti 3d": 14, "Ni 3d": 8, "the rest": 10}, "states_at_the_fermi_level_per_eV_per_atom_of_its_element": {"Zr 4d": 1.39, "Ti 3d": 1.17, "Ni 3d": 0.69}}, "structure": {"cell": {"a": 6.573, "c": 5.608}, "sites": [["Zr", "8m", 0.1795, 0.3532, 0], ["Ti", "2a", 0, 0, 0.25], ["Ni", "2c", 0.5, 0.5, 0.25]], "relaxed_in": "r²SCAN", "starting_structure": "a calculated one from the Alexandria database"}, "ground_state": {"method": "r²SCAN", "program": "our DFT code", "energy_above_hull_meV_per_atom": 121, "magnetic_order": "ferromagnetic", "kind_of_order_is_decided_in_this_method": false}, "notes_on_the_results": {"notes": ["Within 1.5 eV of the Fermi level the density of states, per eV and atom and averaged over about 0.1 eV, is highest (1.83) at −0.60 eV. It stays above half of that from −1.18 to +1.08 eV. Within 1.5 eV of the Fermi level it is lowest (0.70) at +1.30 eV.", "The remaining notes are on the crystal's structure and ground state.", "The magnetic order is undecided, since a rougher run with opposed spins, which are slight within the atomic spheres, ended near or below parallel spins and wasn't followed up. DFT often gives a metal weak moments that the real one lacks, so this one's may not be real."]}, "run_times": {"this_property": ["Our DFT code, r²SCAN single point with density of states (12 atoms, 252 k-points, 1,200-point k-mesh for the density of states, spin-polarised): 99 s on 16 vCPUs (Intel Xeon)."]}}